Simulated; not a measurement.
{"formula": "As2Se3", "space_group": "P2_1/c", "property": "band gap", "method": {"name": "HSE06, without phonons or spin–orbit coupling, but for the values that name the coupling", "program": "dft", "known_error": "In our tests on 150 semiconductors to which it gave 1 to 4 eV, HSE06 missed the measured gap by 0.3 eV on average, and was up to about 1 eV too narrow in ionic ones."}, "notes": ["HSE06's band edges were sought on its k-mesh, at points where the ground state's bands lie at or near their edges, and where its own levels pointed to a narrower gap. So a place that symmetry doesn't fix is usually taken from those bands, and is only rough.", "Coordinates of k are in the reciprocal axes of the conventional cell."], "values": {"band_gap_eV": 2.0, "gap_type": "indirect", "valence_top_at": "near k = (0.4, 0, 0)", "conduction_bottom_at": "near k = (0.12, 0.3, −0.37)", "least_direct_gap_eV": 2.24, "least_direct_gap_at": "near k = (0.23, 0.31, −0.29)", "band_gap_with_spin_orbit_eV": 1.99}, "measured": ["The measured band gap is 1.99 eV, an indirect gap, at 10 K, by electroabsorption, on a single crystal, taken here to be of the form with space group P2_1/c (Althaus and co-authors).", "A measured gap includes the effects of vibrations and of spin–orbit coupling, which usually narrow it, and an optical one is lower again by the exciton's binding. Where the gap is indirect, a value that isn't said to be direct or indirect may be the lowest direct gap.", "Measured on As2Se3 (phase not stated): smallest direct gap 2.0 eV (single crystal, 300 K, optical absorption).", "Measured on As2Se3 (phase not stated): smallest direct gap 2.2 eV (single crystal, optical absorption and photoconduction)."], "structure": {"cell": {"a": 4.327, "b": 10.003, "c": 12.799, "beta": 109.23}, "sites": [["As", "4e", 0.1073, 0.1756, 0.4892], ["As", "4e", 0.3739, 0.1972, 0.7646], ["Se", "4e", 0.1292, 0.6195, 0.5972], ["Se", "4e", 0.3163, 0.0914, 0.3468], ["Se", "4e", 0.441, 0.7022, 0.3782]], "relaxed_in": "r²SCAN+rVV10", "starting_structure": "a measured one from the Crystallography Open Database"}, "ground_state": {"method": "r²SCAN+rVV10", "program": "dft", "energy_above_hull_meV_per_atom": 0, "band_gap_eV": 1.5, "magnetic_order": "none"}, "notes_on_the_results": {"notes": ["The gap with spin–orbit coupling is HSE06's, less the 0.01 eV that the coupling takes from the gap in r²SCAN on this structure."]}, "run_times": {"this_property": ["HSE06 single point with band energies (20 atoms, 45 k-points, bands at 4 k-points): 8.3 min on 32 vCPUs (AMD EPYC).", "r²SCAN single point (20 atoms, 20 k-points): 13 s on 4 vCPUs (AMD EPYC).", "r²SCAN single point (20 atoms, 84 k-points): 13 s on 16 vCPUs (AMD EPYC).", "r²SCAN single point with band energies, 3 runs (20 atoms, 20 k-points): from 12 s (bands at 30 k-points) to 16 s (bands at 61 k-points) on 16 vCPUs (AMD EPYC), summing to 41 s.", "r²SCAN+SOC single point with band energies (20 atoms, 20 k-points, with a search for the band edges): 45 min on 16 vCPUs (AMD EPYC).", "Together these used 17 vCPU-hours.", "Of these, the runs added for a study of the band edges with spin–orbit coupling used 12 vCPU-hours."]}}